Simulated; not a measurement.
{"formula": "Y2MoMnSi2C", "space_group": "Cm", "property": "electric field gradients and quadrupole couplings", "method": {"name": "r²SCAN", "program": "dft", "known_error": "In our tests on 74 crystals, none a known magnet or with a U, 83 quadrupole couplings lay typically 10% from the measured ones, but small ones can be far off, and in four salts with nearly degenerate d orbitals Fe's Mössbauer splittings were mostly 1.6 to 3 times too large."}, "notes": ["The gradients are for atoms at rest. Vzz is the tensor's principal value of largest size. A coupling is the size of eQVzz/h, for the isotope's tabulated quadrupole moment Q (Stone, IAEA, INDC(NDS)-0833, 2021). A site's number counts its element's sites in the structure's order.", "The gradients are those of the magnetic state, whose order, uneven filling of the orbitals or slight distortion can give a site a gradient or an asymmetry that the structure's symmetry forbids. Where it makes a site's atoms differ, the largest is given. An NQR line leaves out the hyperfine field of that order, which would split it.", "The remaining notes are on the crystal's structure and ground state.", "r²SCAN can give a metal moments that are too large, or that the real one lacks, and can choose the wrong order."], "caution": "Some of these results are doubtful; see the notes after them.", "values": {"sites": {"Y1": {"Vzz_1e21_V_per_m2": -1.49, "asymmetry": 0.66}, "Y2": {"Vzz_1e21_V_per_m2": 2.91, "asymmetry": 0.44}, "Mo": {"Vzz_1e21_V_per_m2": 7.81, "asymmetry": 0.99, "isotope": "95Mo", "quadrupole_coupling_size_MHz": 4.16, "highest_NQR_line_MHz": 1.1}, "Mn": {"Vzz_1e21_V_per_m2": -3.16, "asymmetry": 0.79, "Vzz_axis": "along a", "isotope": "55Mn", "quadrupole_coupling_size_MHz": 25.2, "highest_NQR_line_MHz": 6.89}, "Si1": {"Vzz_1e21_V_per_m2": 3.28, "asymmetry": 0.56}, "Si2": {"Vzz_1e21_V_per_m2": -2.42, "asymmetry": 0.87}, "C": {"Vzz_1e21_V_per_m2": -2.78, "asymmetry": 0.44}}}, "structure": {"cell": {"a": 10.863, "b": 3.835, "c": 7.048, "beta": 126.08}, "sites": [["Y", "2a", 0, 0, 0], ["Y", "2a", 0.1411, 0, 0.5886], ["Mo", "2a", 0.3667, 0, 0.2129], ["Mn", "2a", 0.7744, 0, 0.3753], ["Si", "2a", 0.4267, 0, 0.6158], ["Si", "2a", 0.7046, 0, 0.9641], ["C", "2a", 0.5741, 0, 0.2955]], "relaxed_in": "r²SCAN", "starting_structure": "a calculated one from the Open Quantum Materials Database"}, "ground_state": {"method": "r²SCAN", "program": "dft", "energy_above_hull_meV_per_atom": 21, "magnetic_order": "antiferromagnetic"}, "notes_on_the_results": {"notes": ["By Löwdin's projections, Mn's d orbitals hold 5.74 electrons, and dxy + dx²−y² − (dxz + dyz)/2 − dz² is +0.10, with z along the axis of Vzz. These counts move charge from anions to cations, so they compare only between sites with like neighbours, and to about 0.03 electron. A positive imbalance makes Vzz more positive, but uneven p orbitals, which aren't counted, often outweigh it.", "At Y1, Y2, Mo, Si1, Si2 and C, a coarser mesh of k-points may change the gradient by up to a quarter, or by 0.04 × 10²¹ V/m² where it is small.", "Where the asymmetry is near 1, Vzz's sign and axis say little."]}, "run_times": {"this_property": ["r²SCAN single point with electric field gradients, 2 runs (14 atoms, spin-polarised): 66 s (450 k-points) and 2.4 min (960 k-points) on 16 vCPUs (AMD EPYC).", "r²SCAN single point (14 atoms, 450 k-points, spin-polarised): 97 s on 16 vCPUs (AMD EPYC).", "Together these used 81 vCPU-minutes."]}}